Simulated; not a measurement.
{"formula": "V6NS2", "space_group": "C2/m", "property": "magnetic ground state among collinear orders", "method": {"name": "r²SCAN", "program": "dft", "known_error": "On metals of V to Ni other than oxides and halides in our tests, it told rightly whether a magnet has a net moment or is an antiferromagnet in 82 of 96, made strong magnets' net moments 14% too large on average, and gave moments to 13 of 22 that have no magnetic order. Its competing phases and elements may have used any of our builds. Put on one zero, their energies agreed within 0.13 meV per atom in nine of ten, but about one magnetic run in fifty ended in another state."}, "notes": ["The moments are spins alone, and a site's is that within a sphere whose radius is about 0.4 of its atom's shortest bond.", "A label such as V1 counts that element's sites, in the structure's order.", "Plain r²SCAN's moments in the antiferromagnetic metals that we tested were about right where the measured ones are large, but 1 to 2 μB too high where those are about 2 μB or less. Plain r²SCAN also gives moments, small or large, to many metals that have no magnetic order."], "caution": "Some of these results are doubtful; see the notes after them.", "values": {"magnetic_order": "antiferromagnetic", "kind_of_order_is_decided_in_this_method": false, "net_moment_μB_per_formula_unit": 0.0, "site_moments_μB": {"V1": [0.4, -0.4], "V2": [0.28, -0.28], "V3": [0.67, -0.67]}, "list_of_orders": [{"order": "the ground state's order (spins opposed in all of the V3–V3 pairs at 2.50 Å, all of the V1–V2 pairs at 2.62 Å, all of the V2–V2 pairs at 2.70 Å, all of the V3–V3 pairs at 3.98 Å, all of the V1–V1 pairs at 4.09 Å and all of the V2–V3 pairs at 4.32 Å)", "energy_meV_per_magnetic_atom": -1.2}, {"order": "spins opposed in all of the V3–V3 pairs at 2.50 Å, all of the V1–V2 pairs at 2.62 Å, none of the V2–V2 pairs at 2.70 Å, all of the V3–V3 pairs at 3.98 Å, all of the V1–V1 pairs at 4.09 Å and none of the V2–V3 pairs at 4.32 Å (0.3 μB on V)", "energy_meV_per_magnetic_atom": -1.0}, {"order": "parallel spins (0.3 μB on only 2/3 of the V)", "energy_meV_per_magnetic_atom": 0}]}, "structure": {"cell": {"a": 9.735, "b": 3.127, "c": 7, "beta": 91}, "sites": [["V", "4i", 0.0449, 0, 0.7156], ["V", "4i", 0.3535, 0, 0.567], ["V", "4i", 0.3776, 0, 0.9496], ["N", "2a", 0, 0, 0], ["S", "4i", 0.2643, 0, 0.2437]], "relaxed_in": "r²SCAN", "starting_structure": "a calculated one from the Alexandria database"}, "ground_state": {"method": "r²SCAN", "program": "dft", "energy_above_hull_meV_per_atom": 147}, "notes_on_the_results": {"notes": ["By their coarse meshes of k-points, the list's energies can be several meV off.", "The magnetic order is undecided, since the lowest states are too close to rank with confidence. One of them has a net moment of 0.5 μB per formula unit, and the values are for another. Spins are opposed in all of the V3–V3 pairs at 2.47 Å and in none of the V1–V3 pairs at 2.81 Å. The pairs that N or S bridges at over 140° are V–N–V at 3.99 Å (180°) and 4.09 Å (180°), all opposed; and V–S–V at 4.77 Å (152°), all parallel. DFT often gives a metal weak moments that the real one lacks, so this one's may not be real.", "This is the lowest state found from 44 collinear starts. The list's distances and energies, per magnetic atom, are from rougher runs with fewer k-points, on the structure relaxed from parallel spins. With the two compared states relaxed and with the full k-points, this state lies 2.9 meV per magnetic atom below the state that parallel spins led to. The list leaves out further states, from +0.2 up. The atoms that count as magnetic here are 2/3 of the V."]}}